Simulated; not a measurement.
{"step": "Mo(C6H6)2* → Mo(cyclo[CCHCHCHCHCH])(C6H6)* + H*", "covered_by": "H*, 8 in the cell, or 4.8 a nm²", "abbreviations": {"C6H6": "benzene, C6H6"}, "face": "tetragonal MoSi₂(112)", "about": "Part of a network of reactions for the thermal atomic layer deposition of MoSi2 on itself. The slab was cut from the crystal at rev-vdW-DF2's lattice (a = 3.215, c = 7.867 Å), and is 8.3 Å thick, with its lowest 57% of atoms held and Si outermost. In rev-vdW-DF2 it had the lowest surface energy of 19 endings of 9 low-index faces that aren't polar, each in its smallest cell, at chemical potentials midway between those of the film's equilibria with its two neighbouring solids. In rev-vdW-DF2's tests of this slab with Cl, CO and an adatom, a finer k-mesh than the energies' moved an energy of adsorption by up to 0.02 eV (1.8%), a wider cell (where the site was the same) by 0.03 eV (2.3%), and more held layers by 0.09 eV (7.4%), where the percentages are of those energies' mean size. Its outer atoms shift off their symmetric places, in patterns that lie within 0.02 eV a cell of one another. The film is taken to be this form of the crystal, though it may grow in another, or be amorphous.", "method": "Plane-wave PAW DFT in our DFT code. rev-vdW-DF2 made the structures and vibrations, from starts that learned potentials proposed, and r²SCAN+rVV10, optB88-vdW and RPBE are single points on those structures. optB88-vdW is close kin to rev-vdW-DF2, so their agreement shows little. RPBE has no dispersion, so it binds large fragments too weakly, to the slab and to each other. A star marks what is adsorbed. Energies are electronic, with no zero-point energy unless they say so. PET-MAD ran with D3 dispersion. The slab is Mo32Si80, with its lowest 64 atoms held, in a cell of 1.65 nm² by 27.5 Å, with a dipole correction. Its k-mesh is 2×2 shifted for structures and 2×2 shifted for energies, which are extrapolated from a Gaussian smearing of 0.2 eV. Each energy had a search for lower electronic states. rev-vdW-DF2's also tested for a magnet, and the other methods have spin only where it found one. In a bond or a structure the slab's atoms are marked (s) and the layer's (l), and z is from the slab's highest atom under the layer alone. Atoms count as bonded within 1.22 times the sum of their covalent radii plus 0.1 Å, and hollows of different stacking aren't told apart. Wavenumbers are with the slab held still, so by the reduced mass the stretch of a bond to one of its atoms is too low, by up to about half where that atom is much the lighter. The layer is held still too, so the stretch of a heavy atom's bond to one of its light atoms can be several times too low. The layer's copies are spectators, and whatever the equation names is added to them. Every structure has that same count, which stay whole on the slab but are arranged anew, and its energy is taken against the layer alone, as its own search arranged it, which needn't be the lowest way. What is added can squeeze the spectators into the rest of a small cell, which can cost more than on a wide face at this coverage. Only a metal atom that is added, bare or in a complex, may bond to spectators, and not if one of its ligands is their like. Any other bond to one counts as another species, and so as another step. Whether such a layer would form, or last at a process's temperature, isn't tested here. Each reactant and product is at its lowest found, in a cell of its own with the whole layer. But Mo(C6H6)2* was sought by landing the free molecule, so a lower form may lie behind a barrier. A path may pass through such a form, and the values still count from the given one.", "the_layer_alone_in_rev-vdW-DF2": {"copies_by_their_bonds": {"H to 1 Si": 7, "H to 1 Mo and 1 Si": 1}}, "search": "The learned potential PET-MAD began 18 scans and 40 guesses with the bonds half made, tried tops in 64 further arrangements of the spectators, and refined the lowest. DFT tried 3 of its lowest paths, and a lower one may exist. Moves between sites, of the spectators too, are taken to be faster than the step.", "known_errors": ["Against 15 barriers of small molecules on Ru, Rh, Ir and NiAl, derived from measurements (three are those of functionals that match molecular beams, one of them RPBE), the mean absolute error was 0.41 eV (46% of the mean size) in rev-vdW-DF2, 0.50 (55%) in r²SCAN+rVV10, 0.35 (39%) in optB88-vdW and 0.16 (18%) in RPBE. On average rev-vdW-DF2 put the 7 from the gas 0.56 eV (77%) too low, the 5 splittings on the surface 0.29 eV (31%) too low and the 3 recombinations 0.28 eV (22%) too high. In rev-vdW-DF2, 29 differences between them of over 0.2 eV (0.87 on average) were 58% off, and 86% had the right sign. So rev-vdW-DF2 missed our pass mark (0.2 eV and 25%, with differences under 50% off and 85% right in sign). RPBE met it. Trends between faces are barely tested. No measured case had a halogen, a precursor or a large ligand, or was on Mo or a silicide.", "In all 26 whole reactions that were checked against tabulated enthalpies (of metal halides, carbonyls and RuO₄), all four methods put the way from the gaseous precursor to the film too far uphill, by a mean 1.6 to 1.9 eV a molecule (47% to 57% of the mean size). Their spread doesn't show this error, and how it's shared among the steps is unknown.", "That check is of clean faces. Among spectators only two values were checked, water's binding among O on Ru and CO's barrier to burning among O on Rh (with 0.44 of a layer, against the measured 0.5), and the mean absolute error was 0.18 eV (20% of the mean size) in rev-vdW-DF2, 0.33 (37%) in r²SCAN+rVV10, 0.18 (21%) in optB88-vdW and 0.27 (30%) in RPBE. These are too few for a pass.", "A lower arrangement may exist. A fragment that is no step's reactant has seldom had such a start.", "Of 161 random states and tops on covered faces, a search twice as long from another seed found one lower by over 0.1 eV for 29 (18%), by 1.12 eV at most, and only a higher one for 25. It found one for 1 of the 2 that had none.", "In 14 random cases with no spin in the narrower cells, VASP's r²SCAN+rVV10 gave the saddles' heights over their two ends within 0.008 eV of this program's on average (1.0% of their mean size), and 0.04 eV at worst."], "outcome": "The top is a saddle that was converged on DFT's forces, with a negative curvature along its mode. DFT relaxations from its two sides gave the structures before and after it. Those could stop at 0.05 eV/Å, so either may be a shelf and no true minimum.", "top_above_the_reactants_eV": {"covered": {"r²SCAN+rVV10": 1.33, "optB88-vdW": 1.3, "RPBE": 1.9}}, "top_above_the_free_molecule_eV": {"covered": {"r²SCAN+rVV10": 0.12, "optB88-vdW": 0.04, "RPBE": 1.82, "signs": "agree"}}, "rates": {"about": "By transition-state theory, at kT/h over the highest in free energy of the top and the two sides, with no tunnelling, diffusion or count of equivalent paths. Where two fragments meet, a constant is per site, and is to be multiplied by both coverages. The adsorbate's atoms vibrate harmonically on a rigid slab, with imaginary modes and those under 50 cm⁻¹ raised to that, which understates the entropy of what is loosely bound. They leave out the layer's own vibrations and the entropy of its arrangements. The products apart have no energy here, so no rise to them is counted.", "°C": [200, 300, 400], "forward": {"rev-vdW-DF2_zero_point_change_to_the_top_eV": -0.18, "rev-vdW-DF2_prefactor_over_the_top_at_300_°C_per_s": "7.2e+11", "log10_rate_constant_per_s": {"rev-vdW-DF2": [0.8, 2.7, 4.1], "r²SCAN+rVV10": [-0.5, 1.7, 3.3], "optB88-vdW": [-0.1, 2.1, 3.6], "RPBE": [-6.5, -3.3, -1.0], "range": [7.3, 6.0, 5.1], "range_without_RPBE": [1.3, 1.0, 0.8]}}, "from_the_gas": {"about": "Of an ideal gas that is trapped at every collision, and then either leaves or takes this step, on 15 sites a nm². It assumes a free way to where the path begins, which may be a ready hole in the layer, so the real chance may be orders of magnitude lower.", "collisions_per_site_and_s_at_10_Pa": [5100.0, 4600.0, 4300.0], "log10_chance_per_collision_if_the_way_in_is_free": {"rev-vdW-DF2": [-5.0, -4.8, -4.6], "r²SCAN+rVV10": [-5.0, -4.9, -4.7], "optB88-vdW": [-4.3, -4.2, -4.2], "RPBE": [-23.2, -19.8, -17.4], "range": [18.9, 15.6, 13.2], "range_without_RPBE": [0.7, 0.7, 0.5]}}}, "in_rev-vdW-DF2": {"apart": {"Mo(C6H6)2*": "no bond to the slab", "H*": "H to 1 Mo and 1 Si"}, "along_the_path": {"before": {"eV_against_the_top_on_the_structures_mesh": -1.12, "parting_C2–H3_Å": 1.09, "bonded": "no bond to the slab"}, "top": {"eV_against_the_top_on_the_structures_mesh": 0.0, "parting_C2–H3_Å": 1.45, "bonded": "Mo to 1 Si; C to 1 Si"}, "after": {"eV_against_the_top_on_the_structures_mesh": -1.56, "parting_C2–H3_Å": 5.0, "bonded": "C to 1 Si; H to 1 Mo and 1 Si"}}, "at_the_top": {"bonds_to_the_slab_Å": {"Mo1–Si(s)": [2.81], "C2–Si(s)": [2.0]}, "own_bonds_Å": {"Mo1–C2": 2.35, "Mo1–C4": 2.29, "C2–C4": 1.45, "Mo1–C6": 2.29, "C4–C6": 1.41, "Mo1–C8": 2.28, "C6–C8": 1.42, "Mo1–C10": 2.31, "C8–C10": 1.42, "Mo1–C12": 2.31, "C2–C12": 1.46, "C10–C12": 1.41, "Mo1–C14": 2.32, "Mo1–C16": 2.34, "C14–C16": 1.41, "Mo1–C18": 2.33, "C16–C18": 1.42, "Mo1–C20": 2.31, "C18–C20": 1.41, "Mo1–C22": 2.27, "C20–C22": 1.42, "Mo1–C24": 2.27, "C14–C24": 1.42, "C22–C24": 1.43}, "bader_charge_e": -0.16, "bader_charges_e": {"Mo1": 1.03, "C2": -0.6, "C4": -0.13, "C6": -0.1, "C8": -0.12, "C10": -0.1, "C12": -0.13, "C14": -0.1, "C16": -0.1, "C20": -0.1, "C22": -0.12}, "work_function_eV": {"the_layer_alone": 4.91, "with_it": 3.51}, "wavenumbers_cm-1": "1134i 44 53 61 66 84 140 146 186 203 297 332 342 346 378 393 400 418 446 501 571 593 603 616 621 644 773 782 795 825 842 855 869 874 880 903 908 916 930 939 966 982 983 991 994 1009 1043 1118 1122 1127 1129 1145 1242 1312 1328 1378 1397 1398 1415 1426 1446 1463 1482 1492 3058 3059 3060 3073 3078 3081 3088 3091 3097 3097 3103", "to_the_nearest_spectators_Å": ["H5–H(l) 2.26", "H19–H(l) 2.38", "C12–H(l) 2.48"], "structure_Å": "Mo1 0.00 0.00 3.15; C2 -1.55 0.92 1.64; H3 -2.37 1.31 0.51; C4 -2.16 -0.15 2.40; H5 -2.59 -1.01 1.88; C6 -2.18 -0.14 3.81; H7 -2.64 -0.98 4.35; C8 -1.57 0.92 4.53; H9 -1.53 0.89 5.62; C10 -0.95 1.99 3.83; H11 -0.46 2.80 4.37; C12 -0.93 1.98 2.42; H13 -0.38 2.77 1.91; C14 0.83 -2.16 3.15; H15 0.33 -3.06 2.78; C16 1.66 -1.41 2.29; H17 1.78 -1.72 1.26; C18 2.28 -0.21 2.74; H19 2.88 0.38 2.04; C20 2.11 0.23 4.07; H21 2.59 1.14 4.43; C22 1.29 -0.54 4.94; H23 1.11 -0.20 5.96; C24 0.64 -1.72 4.48; H25 -0.02 -2.28 5.16; Si(s) -0.16 0.24 0.36; H(l) -2.13 -3.19 1.48; H(l) 2.78 2.10 0.41; H(l) -2.56 3.58 1.46"}}, "notes": ["On the clean face's lowest proposed path DFT found no saddle, as it only falls towards the products, so there is no top to compare."], "doubts": ["The barrier to getting through the layer from the gas has no estimate here, and may be what limits this step."], "notes_on_the_results": {"doubts": ["The top, with the layer, moves an atom of the slab by about 1.68 Å, so it doesn't simply lie on the face as that was cut."]}, "run_times": ["a search for a fragment's layers with the learned potential PET-MAD (151 atoms): 2,622 s on 16 vCPUs (AMD EPYC).", "anneals by molecular dynamics, and relaxations with a learned potential, and not DFT (120 atoms): 87 s on one shared H100.", "relaxations with a learned potential, and not DFT (120 atoms): 2 s on one shared H100.", "rev-vdW-DF2 relaxation of a slab in our DFT code, 5 runs (120 atoms): 91 to 191 s each on 16 vCPUs (AMD EPYC, Intel Xeon).", "rev-vdW-DF2 single point on a slab in our DFT code, with a search for lower electronic states, 4 runs (120 to 145 atoms): 25 to 256 s each on 16 vCPUs (AMD EPYC, Intel Xeon).", "a search for a fragment's poses with the learned potential PET-MAD (137 atoms): 1,403 s on 16 vCPUs (AMD EPYC).", "a search for a step's saddles with the learned potential PET-MAD, 2 runs (137 to 145 atoms): 3,049 to 5,249 s each on 16 vCPUs (AMD EPYC, Intel Xeon).", "a search for a fragment's poses among spectators with the learned potential PET-MAD (145 atoms): 414 s on 16 vCPUs (AMD EPYC).", "rev-vdW-DF2 search for a saddle and its ends in our DFT code, with the learned potential PET-MAD choosing the steps (145 atoms): 10,904 s on 16 vCPUs (Intel Xeon).", "r²SCAN+rVV10 single point on a slab in our DFT code, with a search for lower electronic states, 2 runs (120 to 145 atoms): 76 to 103 s each on 16 vCPUs (AMD EPYC).", "optB88-vdW single point on a slab in our DFT code, with a search for lower electronic states, 2 runs (120 to 145 atoms): 56 to 68 s each on 16 vCPUs (Intel Xeon).", "RPBE single point on a slab in our DFT code, with a search for lower electronic states, 2 runs (120 to 145 atoms): 51 to 77 s each on 16 vCPUs (Intel Xeon).", "rev-vdW-DF2 force constants of an adsorbate by finite differences in our DFT code, 5 runs (145 atoms): 642 to 2,219 s each on 16 vCPUs (AMD EPYC, Intel Xeon)."]}